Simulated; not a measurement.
{"film": "amorphous In–Zn oxide (In:Zn = 1:1)", "defect": "an oxygen vacancy", "method": "Plane-wave PAW DFT in VASP 6.6.1, with the potentials In_d, Ga_d_GW, Zn, O and H, at 450 eV, in a periodic amorphous cell of about 72 metal atoms, made self-consistent at the one k-point (¼, ¼, ¼). Each run begins with a rough one in PBEsol, which in a charged cell gives a BRMIX warning, as it starts from neutral atoms. Every run is a single point at a structure that r²SCAN relaxed in our DFT code, in a cell that a learned potential had quenched. A defect's structure is a minimum from a search about one site. It needn't be the lowest there, nor its charge the stable one. The cell has one defect for about 100 O, and a uniform background cancels any charge. Its O are matched to the perfect film's by the least movement, which also names any vacant site, and a distance from the defect is from the nearest of that site and its H. r²SCAN and LAK are meta-GGAs, and HSE06 is a screened hybrid. A shift is a core electron's binding energy, as XPS sees it, less its element's mean in the perfect cell. An initial-state shift has no hole, and is that of the depth of r²SCAN's 1s level, for the metals too. A shift with the hole comes from the cost in total energy of taking an electron from one atom's O 1s, In 3d, Ga 2p or Zn 2p shell and out of the cell, while the valence electrons relax, without spin, and the atoms and the other core electrons are held. That cost less the 1s level's depth is set against its mean over eight O, or two atoms of that metal, drawn at random from the perfect cell, and the difference is added to the initial-state shift. A defect's cell is aligned with the perfect one on the levels of the half of the atoms that lie furthest from the defect. The atoms described are any hydroxyl's O, the nearest metal to any H on metal and, where electrons are trapped, the nearby metal or pair of metals whose spheres gain most s electrons in r²SCAN. Beside an H, those must also match the metals that hold the electrons in our DFT code. If that leaves no O or no metal, the most changed one is added, which is that within 4 Å whose 1s level the defect moves most, up or down. In, Ga and Zn count as bonded to O within 2.65, 2.35 and 2.5 Å, and to H within 2.45, 2.2 and 2.25, and H to O within 1.3.", "film's_making": "The film is modelled by 7 cubic, periodic and stoichiometric cells of 162 atoms, with no surface and no hydrogen of their own. A learned potential cooled each from a melt, at 10 K/ps from 1,900 to 700 K, at no pressure. 5 more of this film's cells were dropped for beginning to crystallise. r²SCAN relaxed the cells to zero pressure, though a cube keeps a shear stress of about 1 GPa, and aged them: it put a vacancy (neutral, and +2) or a proton at each O, or a hydride beside each metal atom, relaxed, undid that and relaxed again, and kept any form that was over 0.04 eV lower with no O–O or metal–metal bond. A wider search can still find lower ones. A sputtered or ALD film isn't made so, and its structure may differ.", "known_errors": "An initial-state shift can have the wrong sign beside a defect: in our first 450 or so defects, r²SCAN's hole added 0.4 to 1.0 eV at a hydroxyl, and took 0.3 to 1.0 eV from a metal with trapped electrons, 0.2 ± 0.1 from a hydride's metal and 0.1 ± 0.2 from an O beside a vacancy. Beside a charged defect that was alone, with no free carriers, the shifts would be roughly 0.2 eV higher for each positive charge and lower for each negative one, which can be 100% of them, and that isn't added. The few drawn atoms leave the zero of the shifts with a hole unsure by about 0.04 eV, or 8% of a shift of 0.5 eV. In five defects' cells, a cutoff of 600 eV or four k-points moved r²SCAN's shifts by at most 0.01 eV, or 2% of their mean size. Between gases, such shifts were within about 5% of those of PySCF with all electrons, though each metal had only two or three gases. No larger cell was tried, and no second code has repeated a film.", "lab_check": "Against hydroxyls' measured O 1s shifts in eight crystalline hydroxides and oxyhydroxides, r²SCAN's were 14% (0.16 eV) off on average, mostly too small, which passes our bar of 25%. LAK's and HSE06's were 12% off. In amorphous InGaZnO₄, ZnGa₂O₄ and ZnAl₂O₄, seven separations of O 1s from a metal's line, less the same in that metal's own oxide, were 92% (0.23 eV) off in r²SCAN, which misses that bar, though the sources themselves scatter by 0.1 to 0.3 eV. The shifts of metal–metal bonds in GaSe and InSe had the right sign and were 33% too small, but are too few for a test. No shift at a vacancy or a hydride was checked.", "series": "XPS shifts: oxygen vacancies in amorphous In–Zn oxide (In:Zn = 1:1)", "cell": {"name": "cell 3, site 153, from a later search", "atoms_with_no_defect": "In36 Zn36 O90", "side_Å": 12.68, "film's_density_g/cm³": 6.32}, "charge": "+2", "metals_about_the_vacant_site_in_the_perfect_film": "In3Zn", "atoms_within_4_Å_of_the_defect_or_described_below,_by_their_numbers_in_this_cell,_xyz_in_Å": "the vacant site: 0.00 0.00 0.00; O 110: -1.02 1.63 0.08; In 9: 0.02 0.72 -1.87; O 99: 1.83 -0.17 -1.10; Zn 52: 1.78 -1.06 0.79; In 22: 0.41 1.70 1.57; O 74: 0.79 -0.24 2.27; In 14: -1.27 -2.12 -0.18; O 101: -0.91 -1.23 -2.08; O 119: 0.75 -2.69 0.29; O 107: -2.95 -0.85 -0.19; O 124: 2.31 2.17 0.80; O 148: -2.20 1.27 -2.21; O 157: 0.70 2.87 -1.83; In 25: -3.29 1.26 -0.23; O 113: -1.45 -2.73 1.90; Zn 53: -2.79 -0.57 -2.38; In 26: 3.69 0.70 -0.32; In 8: -0.91 3.62 -0.76; O 106: 3.70 -0.92 1.03", "atoms": [{"line": "O 1s of atom 119", "is": "the most changed O within 4 Å", "neighbours_(and_how_many_O_each_metal_has)": "Zn at 1.99 Å (4 O), In at 2.13 Å (5 O), In at 2.14 Å (5 O), In at 2.15 Å (5 O)", "from_the_defect_Å": 2.81, "in_the_perfect_film": "Zn at 1.94 Å (5 O), In at 2.09 Å (5 O), In at 2.19 Å (6 O), In at 2.19 Å (6 O)", "moved_from_there_Å": 0.06, "initial-state_shift_in_r²SCAN_eV": 0.87, "of_which_the_change_from_the_perfect_film_eV": 0.56, "shift_with_the_hole_eV": {"r²SCAN": 0.86, "LAK": 0.88, "HSE06": 0.93}}, {"line": "In 3d of atom 14", "is": "the most changed metal within 4 Å", "neighbours": "O at 2.10, 2.11, 2.12, 2.15 and 2.17 Å; nearest metal Zn at 3.09 Å", "from_the_defect_Å": 2.48, "in_the_perfect_film": "O at 2.16, 2.16, 2.18, 2.19, 2.23 and 2.25 Å; nearest metal Zn at 2.96 Å", "moved_from_there_Å": 0.29, "initial-state_shift_in_r²SCAN_eV": 0.4, "of_which_the_change_from_the_perfect_film_eV": 0.31, "shift_with_the_hole_eV": {"r²SCAN": 0.49, "LAK": 0.45, "HSE06": 0.51}}], "other_atoms_within_4_Å": {"columns": "the atom (and its neighbours), its distance from the defect in Å, its initial-state shift in r²SCAN, and the change in that from the perfect film, in eV", "rows": ["O 110 (In4) 1.92 0.73 0.00", "In 9 (6 O) 2.00 0.47 0.13", "O 99 (In3Zn) 2.14 0.17 0.12", "Zn 52 (4 O, was 5 O) 2.21 0.22 -0.16", "In 22 (4 O, was 5 O) 2.35 0.37 -0.11", "O 74 (In2Zn, was In3Zn) 2.42 -0.08 0.14", "O 101 (In2Zn2) 2.58 0.58 0.15", "O 107 (In2Zn2) 3.08 0.16 0.07", "O 124 (In4) 3.27 0.26 -0.14", "O 148 (In3Zn, was In4Zn) 3.37 -0.08 -0.40", "O 157 (In3Zn) 3.47 0.69 -0.13", "In 25 (5 O, was 6 O) 3.53 0.67 -0.01", "O 113 (In3Zn) 3.63 0.78 0.42", "Zn 53 (5 O) 3.72 0.28 -0.05", "In 26 (6 O, was 5 O) 3.77 -0.09 -0.18", "In 8 (4 O, was 5 O) 3.81 0.73 0.16", "O 106 (In2Zn2) 3.95 -0.15 -0.20"]}, "initial-state_shifts_in_r²SCAN_of_the_cell's_89_O": {"mean_change_from_the_perfect_film_of_the_11_within_4_Å_eV": 0.05, "greatest_eV": {"here": 0.87, "at_the_same_sites_in_the_perfect_film": 0.83}, "number_over_+0.8_eV": {"here": 1, "at_the_same_sites_in_the_perfect_film": 1}}, "rough_addition_to_the_shifts_beside_the_defect_if_it_were_alone,_with_no_background_or_free_carriers,_as_a_point_charge_in_the_film's_calculated_static_permittivity_eV": 0.36, "mean_seconds_for_one_hole_on_16_vCPUs,_with_the_last_two_starting_from_r²SCAN's_orbitals": {"the start in PBEsol": 186, "r²SCAN": 394, "LAK": 372, "HSE06": 2406}, "run_times": ["r²SCAN ground state, with core levels and field gradients, in VASP, 2 runs (161 to 162 atoms): 630 to 647 s each on 16 vCPUs (AMD EPYC, Intel Xeon).", "single points with a core hole in r²SCAN, then LAK, then HSE06, in VASP, 2 runs (161 atoms): 3,072 to 3,646 s each on 16 vCPUs (AMD EPYC).", "LAK ground state, with core levels and field gradients, in VASP (161 atoms): 942 s on 16 vCPUs (Intel Xeon).", "HSE06 ground state, with core levels and field gradients, in VASP (161 atoms): 2,503 s on 16 vCPUs (AMD EPYC)."]}